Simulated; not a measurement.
{"formula": "Sc6Mg2Co", "space_group": "Amm2", "property": "plasma frequency and Fermi velocity", "method": {"name": "r²SCAN", "program": "The DFT code and BoltzTraP2 26.3.1", "known_error": "In our tests on 28 metals, its plasma frequencies missed the measured ones by 13% in the median and were mostly too high, most of all in the magnets Fe and FeSn, at 1.7 and 2.6 times the measured."}, "notes": ["BoltzTraP2 interpolated the bands from 443 irreducible k-points. The sums over the Fermi surface are at 300 K, without spin–orbit coupling. The plasma frequency is Drude's, unscreened. All electrons are taken to have one mean free path λ, which isn't calculated. Correlations that make electrons heavier are left out.", "These are the figures of the magnetic order that is given, and can change much with that order.", "The remaining notes are on the crystal's structure and ground state.", "r²SCAN puts the magnetic metals Cr, Fe and Co too low in energy beside many of their compounds, so one that has been made can seem unstable, most of all where that element is among its competing phases.", "r²SCAN can give a metal moments that are too large, or that the real one lacks, and can choose the wrong order."], "caution": "The crystal's structure or ground state is in some doubt; see the notes after the results.", "values": {"plasma_frequency_eV": 1.73, "rms_fermi_velocity_1e5_m_per_s": 1.74, "resistivity_times_mean_free_path_1e-16_ohm_m2": 31.3, "lowest_plasma_frequency_eV": 1.35, "highest_plasma_frequency_eV": 2.18, "resistivity_times_mean_free_path_along_best_axis_1e-16_ohm_m2": 19.7, "resistivity_times_mean_free_path_along_worst_axis_1e-16_ohm_m2": 47.4, "spin_polarisation_of_current_percent": 20}, "structure": {"cell": {"a": 3.329, "b": 14.804, "c": 8.362}, "sites": [["Sc", "2a", 0, 0, 0], ["Sc", "2b", 0.5, 0, 0.4279], ["Sc", "4d", 0, 0.1275, 0.6711], ["Sc", "4e", 0.5, 0.197, 0.976], ["Mg", "4d", 0, 0.1607, 0.2824], ["Co", "2b", 0.5, 0, 0.7572]], "relaxed_in": "r²SCAN", "starting_structure": "a calculated one from the Alexandria database"}, "ground_state": {"method": "r²SCAN", "program": "dft", "energy_above_hull_meV_per_atom": 88, "magnetic_order": "ferromagnetic"}, "notes_on_the_results": {"notes": ["The plasma frequency is 2.18 eV along a, 1.53 along b and 1.35 along c, with a root mean square of 1.73.", "The resistivity times λ is 19.7 × 10⁻¹⁶ Ω m² along a, 41.8 along b and 47.4 along c, with a harmonic mean of 31.3.", "The mean plasma frequency is 1.34 eV for the majority spin and 1.09 eV for the minority spin, which add in squares. In these sums the two spins have 0.41 and 0.46 states per eV and atom, with root-mean-square velocities of 1.95 and 1.51 × 10⁵ m/s. With one relaxation time, the current's spin polarisation is 20%, in favour of the majority spin.", "The remaining notes are on the crystal's structure and ground state.", "The crystal's relaxation moved far from the starting structure."]}, "run_times": {"this_property": ["r²SCAN single point with band energies, 5 runs (9 atoms, 432 k-points, spin-polarised): from 54 s (bands at 72 k-points) to 77 s (bands at 443 k-points) on 16 vCPUs (AMD EPYC), summing to 5.1 min.", "BoltzTraP2, band interpolation and Boltzmann transport, 3 runs (9 atoms, 20 bands): from 5 s (72 irreducible k-points) to 7 s (443 irreducible k-points) on 4 vCPUs (AMD EPYC), summing to 18 s.", "Together these used 83 vCPU-minutes."]}}